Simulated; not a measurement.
{"formula": "La2MgTiO6", "space_group": "R-3", "property": "relaxed structure and formation energy", "method": {"name": "r²SCAN", "program": "dft", "known_error": "On oxides and halides in our tests, it missed measured formation enthalpies by 0.07 eV per atom and volumes by 1% on average. Its competing phases and elements may have used one too. Put on one zero, their energies agreed within 0.13 meV per atom in nine of ten, but about one magnetic run in fifty ended in another state."}, "notes": ["A learned potential took the relaxation's first steps, and DFT finished it. No distortion of lower symmetry was looked for, except any that an order of spins or orbitals brings, so the crystal may be unstable against one.", "The hull is built from a list of measured and predicted phases of these elements, in the same method. Most of those were relaxed by a learned potential and then loosely by DFT, which in a few left the potential's cell as it was.", "In our tests the cohesive energies of 22 transition metals missed by 0.4 eV per atom on average, and a compound carries its elements' errors in proportion.", "Through its 9 O, La shares faces with 1 Mg and 1 Ti, edges with 6 La, 3 Mg and 3 Ti, and corners with 6 La. Through its 6 O, Mg shares faces with 2 La, edges with 6 La, and corners with 6 Ti. Through its 6 O, Ti shares faces with 2 La, edges with 6 La, and corners with 6 Mg.", "The relaxed crystal is itself among the listed phases, one from the Materials Project.", "In a wide-gap oxide of Ti, V, Nb, Ta, Mo or W, the gap in r²SCAN is typically 0 to 15% below the measured edge of absorption, by our tests."], "caution": "Some of these results are doubtful; see the notes after them.", "values": {"formation_energy_eV_per_atom": -3.56, "energy_above_hull_meV_per_atom": 6, "cohesive_energy_eV_per_atom": 6.69, "band_gap_eV": 3.7, "gap_is_direct": false, "least_direct_gap_eV": 3.77, "density_g_per_cm3": 6.1, "volume_Å3_per_atom": 12.14, "magnetic_order": "none", "dimensions_of_bonding": 3, "is_polar": false, "nearest_neighbours_Å": {"Ti–O": 1.96, "Mg–O": 2.05, "La–O": 2.4}, "neighbours": {"La": "9 O (3 at 2.40, 3 at 2.78 and 3 at 2.80 Å) [3 more O at 3.19 Å]", "Mg": "6 O at 2.05 Å [MgO₆ octahedron]", "Ti": "6 O at 1.96 Å [TiO₆ octahedron]", "O": "1 Ti at 1.96 Å, 1 Mg at 2.05 Å and 3 La (1 at 2.40, 1 at 2.78 and 1 at 2.80 Å)"}, "shortest_distances_of_other_pairs_Å": {"La–Mg": 3.36, "La–Ti": 3.37, "La–La": 3.93, "Mg–Ti": 3.93}, "lowest_mixture_of_other_formulas": [{"formula": "La2TiO5", "space_group": "Pnma", "share_of_atoms": 0.8, "formation_energy_eV_per_atom": -3.678, "structure_is_from": "the Materials Project"}, {"formula": "MgO", "space_group": "Fm-3m", "share_of_atoms": 0.2, "formation_energy_eV_per_atom": -2.973, "structure_is_from": "the Materials Project"}], "energy_above_that_mixture_meV_per_atom": -23}, "measured": ["Measured on La2MgTiO6 (P21/c): volume 12.10 Å³/atom (diffraction)."], "structure": {"cell": {"a": 5.591, "c": 13.459}, "sites": [["La", "6c", 0, 0, 0.2499], ["Mg", "3a", 0, 0, 0], ["Ti", "3b", 0, 0, 0.5], ["O", "18f", 0.0101, 0.4348, 0.2487]], "relaxed_in": "r²SCAN", "before_relaxation": {"source": "a calculated one from the Open Quantum Materials Database", "space_group": "R-3", "cell": {"a": 5.589, "c": 13.451}, "sites": [["La", "6c", 0, 0, 0.2499], ["Mg", "3a", 0, 0, 0], ["Ti", "3b", 0, 0, 0.5], ["O", "18f", 0.0083, 0.4313, 0.249]]}}, "notes_on_the_results": {"notes": ["The formation energy is relative to double hcp La, hcp Mg, ω-Ti (lower in r²SCAN than its usual form) and O₂ molecules.", "The crystal lies 6 meV per atom above another structure of this formula, a measured one (COD 1521493) in space group P2_1/c. That structure has a formation energy of −3.567 eV per atom and 12.2 Å³ per atom, and is listed with 20 atoms in its primitive cell. On its own mesh of k-points, that structure's gap is 3.7 eV in r²SCAN.", "No moments survive from a start with parallel spins.", "The band gap is indirect, from Γ to the zone-boundary point k = (0, 0.5, 1). The least direct gap lies at Γ. Here k is in the reciprocal axes of the conventional cell."]}, "run_times": {"relaxation_and_ground_state": ["The learned potential PET-MAD, first guess at the structure, which DFT may not use (10 atoms): 14 s on 4 vCPUs (Intel Xeon).", "r²SCAN single point, 2 runs (10 atoms): 8 s (4×4×4 k-mesh, spin-polarised) and 10 s (7×7×7 k-mesh) on 4 vCPUs (AMD EPYC).", "r²SCAN relaxation (10 atoms, 4×4×4 k-mesh, 6 steps): 9 s on 4 vCPUs (AMD EPYC).", "r²SCAN single point with band energies, 2 runs (10 atoms, 4×4×4 k-mesh): 6 s (bands at 12 k-points) and 10 s (bands at 89 k-points) on 4 vCPUs (AMD EPYC).", "Together these used 3.8 vCPU-minutes."]}}